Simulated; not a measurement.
{"formula": "Li4Mn3Cr(PO4)4", "space_group": "Pm", "property": "magnetic ground state among collinear orders", "method": {"name": "r²SCAN+U (U = 1.7 eV on Mn and 1 eV on Cr)", "program": "dft", "known_error": "On oxides and halides with a U in our tests, it told rightly whether a magnet has a net moment or is an antiferromagnet in 158 of 184, missed measured ordered moments by 0.3 μB on average, and gave an order to 10 of 11 that really have none. Its competing phases and elements may have used any of our builds. Put on one zero, their energies agreed within 0.13 meV per atom in nine of ten, but about one magnetic run in fifty ended in another state."}, "notes": ["The moments are spins alone, and a site's is that within a sphere whose radius is about 0.4 of its atom's shortest bond.", "A label such as Mn1 counts that element's sites, in the structure's order.", "In our tests on oxides, the gap in r²SCAN with a U missed measured ones by 0.5 eV on average, and was about as often too wide as too narrow."], "caution": "Some of these results are doubtful; see the notes after them.", "values": {"magnetic_order": "ferrimagnetic", "kind_of_order_is_decided_in_this_method": false, "net_moment_μB_per_formula_unit": 1.0, "magnetisation_T": 0.039, "site_moments_μB": {"Mn1": 4.23, "Mn2": 4.23, "Mn3": -4.24, "Cr": -3.16}, "list_of_orders": [{"order": "spins opposed in all of the Cr–Mn2 pairs at 3.87 Å, all of the Mn1–Mn3 pairs at 3.92 Å, none of the Cr–Mn1 pairs at 5.46 Å and all of the Mn2–Mn3 pairs at 5.48 Å", "energy_meV_per_magnetic_atom": -11.3}, {"order": "the ground state's order (spins opposed in all of the Cr–Mn2 pairs at 3.87 Å, all of the Mn1–Mn3 pairs at 3.92 Å, all of the Cr–Mn1 pairs at 5.46 Å and all of the Mn2–Mn3 pairs at 5.48 Å)", "energy_meV_per_magnetic_atom": -10.9}, {"order": "spins opposed in all of the Cr–Mn2 pairs at 3.87 Å, all of the Mn1–Mn3 pairs at 3.92 Å, none of the Cr–Mn1 pairs at 5.46 Å and none of the Mn2–Mn3 pairs at 5.48 Å", "energy_meV_per_magnetic_atom": -10.4}, {"order": "Cr opposed to Mn (spins opposed in all of the Cr–Mn2 pairs at 3.87 Å, none of the Mn1–Mn3 pairs at 3.92 Å, all of the Cr–Mn1 pairs at 5.46 Å and none of the Mn2–Mn3 pairs at 5.48 Å)", "energy_meV_per_magnetic_atom": -5.2}, {"order": "parallel spins", "energy_meV_per_magnetic_atom": 0}]}, "structure": {"cell": {"a": 4.724, "b": 6.161, "c": 10.33, "beta": 90.9}, "sites": [["Li", "2c", 0, 0.2471, 0], ["Li", "2c", 0.4851, 0.2469, 0.4949], ["Mn", "1a", 0.0257, 0, 0.7164], ["Mn", "1a", 0.4584, 0, 0.2151], ["Mn", "1b", 0.5226, 0.5, 0.7783], ["Cr", "1b", 0.9358, 0.5, 0.2819], ["P", "1a", 0.5887, 0, 0.9063], ["P", "1a", 0.9013, 0, 0.4066], ["P", "1b", 0.0738, 0.5, 0.5859], ["P", "1b", 0.4009, 0.5, 0.093], ["O", "1a", 0.2242, 0, 0.4056], ["O", "1a", 0.2654, 0, 0.9025], ["O", "1a", 0.7147, 0, 0.0448], ["O", "1a", 0.7769, 0, 0.5439], ["O", "1b", 0.1842, 0.5, 0.4454], ["O", "1b", 0.2866, 0.5, 0.9521], ["O", "1b", 0.7259, 0.5, 0.1023], ["O", "1b", 0.7514, 0.5, 0.591], ["O", "2c", 0.2116, 0.301, 0.6546], ["O", "2c", 0.2703, 0.2981, 0.1586], ["O", "2c", 0.7179, 0.1999, 0.8365], ["O", "2c", 0.7684, 0.198, 0.3354]], "relaxed_in": "r²SCAN+U (U = 1.7 eV on Mn and 1 eV on Cr)", "starting_structure": "a calculated one from the Materials Project"}, "ground_state": {"method": "r²SCAN+U", "program": "dft", "energy_above_hull_meV_per_atom": 12}, "notes_on_the_results": {"notes": ["By their coarse meshes of k-points, the list's energies can be several meV off.", "The magnetic order is undecided, since the lowest states are too close to rank with confidence. One of them has opposed spins and no net moment, and the values are for another. Spins are opposed in all of the Cr–Mn2 pairs at 3.87 Å and in all of the Mn1–Mn3 pairs at 3.92 Å.", "No state is clearly lower than this one, of those found from 35 collinear starts. The list's distances and energies, per Mn or Cr atom, are from rougher runs with fewer k-points, on the structure relaxed from parallel spins. With the full k-points, and relaxed only where that promised a gain, this state lies 10.9 meV per Mn or Cr atom below parallel spins. Relaxing this order promised next to no gain, so its structure is the one to which the parallel start relaxed. The list leaves out further states, from −10.0 up.", "The electrons with a U may settle in several states, and this is the lowest that a search found in this cell."]}}